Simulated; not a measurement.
{"formula": "Zn(NO3)2·2H2O", "space_group": "P2_1/c", "property": "relaxed structure and formation energy", "method": {"name": "r²SCAN+rVV10", "program": "dft", "known_error": "On layered crystals in our tests, it missed measured formation enthalpies by 0.08 eV per atom and volumes by 1.9% on average. Its competing phases and elements may have used any of our builds. Put on one zero, their energies agreed within 0.13 meV per atom in nine of ten, but about one magnetic run in fifty ended in another state."}, "notes": ["The hull is built from a list of measured and predicted phases of these elements, in the same method. Most of those were relaxed by a learned potential and then loosely by DFT, which in a few left the potential's cell as it was.", "The formation energy leaves out zero-point energy, which matters with so much hydrogen.", "A label such as H1 counts that element's sites, in the structure's order.", "The formation energy is relative to hcp Zn, N₂ molecules, H₂ molecules and O₂ molecules.", "Our list of phases has no other structure of this formula, so none was compared.", "The gap in r²SCAN+rVV10 is typically 20 to 30% too narrow, by our tests."], "values": {"formation_energy_eV_per_atom": -0.833, "energy_above_hull_meV_per_atom": 0, "cohesive_energy_eV_per_atom": 3.73, "band_gap_eV": 3.86, "gap_is_direct": false, "least_direct_gap_eV": 3.89, "density_g_per_cm3": 2.7, "volume_Å3_per_atom": 9.23, "magnetic_order": "none", "dimensions_of_bonding": 2, "is_polar": false, "nearest_neighbours_Å": {"H–O": 0.97, "N–O": 1.22, "Zn–O": 2.02}, "neighbours": {"Zn": "6 O (2 at 2.02, 2 at 2.12 and 2 at 2.16 Å) [ZnO₆ octahedron, angles 83 to 97°]", "N": "3 O (1 at 1.22, 1 at 1.27 and 1 at 1.28 Å)", "H1 and H2": "1 O at 0.97 to 0.98 Å, facing 1 O at 1.85 to 1.94 Å (O–H···O 142 to 161°)", "O1 and O3": "1 N at 1.27 to 1.28 Å and 1 Zn at 2.12 to 2.16 Å (N–O–Zn 122 to 124°)", "O2": "2 H at 0.97 and 0.98 Å (105° apart) and 1 Zn at 2.02 Å", "O4": "1 N at 1.22 Å"}, "lowest_mixture_of_other_formulas": [{"formula": "Zn(NO3)2·4H2O", "space_group": "P2_1/c", "share_of_atoms": 0.7, "formation_energy_eV_per_atom": -0.912, "structure_is_from": "the Materials Project"}, {"formula": "Zn(NO3)2", "space_group": "R-3", "share_of_atoms": 0.3, "formation_energy_eV_per_atom": -0.639, "structure_is_by_analogy": true}], "energy_above_that_mixture_meV_per_atom": -3}, "measured": ["Measured at an unlisted temperature: a = 5.754 Å, b = 5.978 Å, c = 8.557 Å and β = 91.03° (Ribár et al., Zeitschrift für Kristallographie 129, 305, 1969; COD 9008175). The relaxed volume is 5.9% smaller. In the measured cell, the relaxed fractional coordinates put every atom but H within 0.15 Å of its measured place, and every H within 0.30 Å. A measured place of H is often rough, above all where it was found with X-rays, which hardly see H and put it too near the atom that it is bonded to.", "Measured: formation enthalpy -264.94 kcal/mol for Zn(NO3)2(H2O)2 (298 K).", "Measured: formation enthalpy -1110.4 kJ/mol for Zn(NO3)2(H2O)2.", "Measured: volume 9.81 Å³/atom (diffraction)."], "structure": {"cell": {"a": 5.576, "b": 5.899, "c": 8.421, "beta": 89.32}, "sites": [["Zn", "2a", 0, 0, 0], ["N", "4e", 0.2541, 0.148, 0.6979], ["H", "4e", 0.2056, 0.6665, 0.892], ["H", "4e", 0.4118, 0.7197, 0.4837], ["O", "4e", 0.0486, 0.1111, 0.7577], ["O", "4e", 0.2406, 0.7552, 0.4908], ["O", "4e", 0.266, 0.2364, 0.07], ["O", "4e", 0.4365, 0.0764, 0.7584]], "relaxed_in": "r²SCAN+rVV10", "before_relaxation": {"source": "a measured one from the Crystallography Open Database", "space_group": "P2_1/c", "cell": {"a": 5.754, "b": 5.978, "c": 8.557, "beta": 91.03}, "sites": [["Zn", "2a", 0, 0, 0], ["N", "4e", 0.2443, 0.1587, 0.6968], ["H", "4e", 0.175, 0.705, 0.895], ["H", "4e", 0.4, 0.74, 0.51], ["O", "4e", 0.0586, 0.1332, 0.7614], ["O", "4e", 0.2457, 0.7428, 0.4884], ["O", "4e", 0.2568, 0.225, 0.0787], ["O", "4e", 0.4279, 0.0835, 0.753]]}}, "notes_on_the_results": {"notes": ["DFT reaches this structure both by itself and after a learned potential has taken the relaxation's first steps. No distortion of lower symmetry was looked for, except any that an order of spins or orbitals brings, so the crystal may be unstable against one.", "Its volume ends 6% smaller than in the measured structure from which it began. The calculation leaves out thermal and zero-point expansion.", "Through its 6 O, Zn shares corners with 4 N. Through its 3 O, N shares corners with 2 Zn.", "The strongest bonds, judged by their lengths, form layers, and the shortest contact between those is H–O at 1.85 Å. Between atoms other than H it is O–O at 2.79 Å.", "No moments survive from a start with parallel spins.", "The band gap is indirect, from Γ to the zone-boundary point k = (0, 0.5, 0.5). The least direct gap lies at Γ. Here k is in the reciprocal axes of the conventional cell."]}, "run_times": {"relaxation_and_ground_state": ["r²SCAN+rVV10 single point (30 atoms, 36 k-points, spin-polarised): 14 s on 4 vCPUs (AMD EPYC 9R45).", "r²SCAN+rVV10 single point (30 atoms, 36 k-points, spin-polarised): 7 s on 16 vCPUs (AMD EPYC).", "r²SCAN+rVV10 relaxation, 2 runs (30 atoms): 3 s (150 k-points, 2 steps) and 5 s (36 k-points, 10 steps) on one H100 GPU.", "r²SCAN+rVV10 relaxation, 2 runs (30 atoms, 24 k-points): 17 s (5 steps) and 42 s (8 steps) on 4 vCPUs (Intel Xeon).", "r²SCAN+rVV10 single point with band energies (30 atoms, 36 k-points, bands at 97 k-points): 3 s on one H100 GPU.", "r²SCAN+rVV10 single point with band energies (30 atoms, 36 k-points, bands at 19 k-points): 10 s on 4 vCPUs (Intel Xeon 6975P-C).", "Together these used 7.4 vCPU-minutes and 11 s of an H100."]}}